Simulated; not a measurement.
{"formula": "La3ZnO", "space_group": "Cmcm", "property": "optical response and colour of a metal", "method": {"name": "r²SCAN+rVV10", "program": "dft", "known_error": "In our tests on 21 metals, its reflectance near 633 nm missed the measured one by 4 percentage points in the median, but by 19 to 28 in copper, TiN and AuAl₂, and in an earlier test by 38 in VN."}, "notes": ["The spectrum is that of independent particles, without local fields or spin–orbit coupling. The free electrons' damping isn't calculated, but taken as 0.1 eV. The transitions between bands are smeared by 0.1 eV, and their lifetimes, which would smooth peaks and dips, are left out.", "A reflectance is a flat surface's at normal incidence, and the colour is that of its mirror reflection in daylight. They and ε are means over polarisations. The film is free-standing and has that mean ε, and the sunlight is AM1.5G. The sphere is far smaller than the wavelength, and a value for a range is a mean over photon energy.", "r²SCAN+rVV10 misplaces the f levels of La, so the transitions from or to them are unreliable.", "The lowest plasmon is taken as the first energy at which ε₁ rises through zero with an ε₂ under 2, or under 5 if that zero is sharp. The strongest peak of energy loss can lie far higher. Over 8 eV ε₁ often grazes zero, so the plasmon can be many eV wide, and another zero could have counted. Its energy hasn't been tested against measurement."], "values": {"unscreened_plasma_energy_of_free_electrons_eV": 2.93, "least_unscreened_plasma_energy_over_polarisations_eV": 2.62, "polarisation_of_plasmon_and_onset": "along b", "lowest_plasmon_eV": 11.95, "interband_onset_eV": null, "reflectance_percent": {"450 nm": 62, "550 nm": 66, "633 nm": 67, "650 nm": 67}, "permittivity_at_633_nm": {"ε1": -12, "ε2": 17}, "interband_ε2": {"0.5 eV": 65, "0.75 eV": 47, "1 eV": 46, "1.25 eV": 37, "1.5 eV": 29, "2 eV": 16, "3 eV": 4.9, "5 eV": 5.3}, "plasmonic_quality_−ε1/ε2_at_633_nm": 0.68, "colour_CIELAB": {"L*": 85, "a*": 0, "b*": 3, "C*": 3}, "sunlight_absorbed_by_an_opaque_piece_percent": 35, "daylight_through_a_10_nm_film_percent": 30, "width_of_hyperbolic_range_eV": 0.0, "absorption_of_a_small_sphere_in_water_um2_per_um3": {"400 to 700 nm": 28, "700 to 1350 nm": 4.3}, "mean_interband_ε2_from_800_to_2500_nm": 43}, "structure": {"cell": {"a": 3.852, "b": 12.726, "c": 10.093}, "sites": [["La", "4c", 0, 0.0537, 0.25], ["La", "8f", 0, 0.3721, 0.0505], ["Zn", "4c", 0, 0.7503, 0.25], ["O", "4a", 0, 0, 0]], "relaxed_in": "r²SCAN+rVV10", "starting_structure": "a calculated one from the Alexandria database"}, "ground_state": {"method": "r²SCAN+rVV10", "program": "dft", "energy_above_hull_meV_per_atom": 37, "magnetic_order": "none"}, "notes_on_the_results": {"notes": ["The free electrons' plasma energy is 2.93 eV (2.9 along a, 3.3 along b and 2.6 along c). The plasmon is given for light polarised along b, where the crystal conducts best. That polarisation's ε₁ first rises through zero at 0.82 eV, but with an ε₂ of 37 that is too damped to count as a plasmon. The lowest zero that is sharp, or has little loss, is the plasmon at 11.95 eV.", "Up to 8 eV, the mean ε₂ of the transitions between bands has a local peak of 5.7 at 4.4 eV. For light polarised along b, the ε₂ of the transitions between bands is already over 1 at 0.3 eV, the lowest energy that is looked at, so no onset is given. A clear window, in which it stays under 1 just above the plasmon, is looked for only where the plasmon lies under 5 eV.", "At 633 nm, depending on the polarisation, it reflects 69% along a, 65% along b and 68% along c, a contrast of 3 points by the unrounded values.", "Between 0.5 and 5 eV, a small sphere of it in water absorbs with its most prominent peak at 3.20 eV, where its cross-section for each volume is 70 μm² per μm³ and ε is −3.0 + 4.1i for the polarisation that absorbs most. The sphere's plasmon needs ε₁ near −3.5 and a small ε₂.", "From 3.63 eV to 5.31 eV, ε₁ is negative for one polarisation and positive for another, and that is the widest of several such stretches. But to count as hyperbolic it has to be larger in size than ε₂ in both, and no such range is 0.05 eV wide. Within that stretch it comes nearest at 3.80 eV, where ε is 0.32 + 4.3i along a, 1.2 + 5.4i along b and −1.4 + 4.4i along c.", "The remaining notes are on the crystal's structure and ground state.", "Another structure of this formula, one from Alexandria in space group Imma, lies 23 meV per atom below the crystal."]}, "run_times": {"this_property": ["r²SCAN+rVV10 single point with independent-particle optics (10 atoms, 288 k-points, 144-point k-mesh for the optics, 194 bands, k·p interpolation between the k-points): 59 s on 16 vCPUs (AMD EPYC)."]}}